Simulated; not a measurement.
{"material": "amorphous Dy₂Si₂O₇ on SiGe₃", "family": "amorphous insulators on silicon, germanium and other cubic channels", "design": {"channel": "SiGe3", "host": "Dy", "guest": "Si", "share": 0.5, "nitrogen": 0}, "what": "one periodic stack of amorphous Dy₂Si₂O₇ and SiGe₃(001), with two interfaces", "formula": "Dy22Ge64O93Si46", "method": "A stack is periodic, with two abrupt interfaces on SiGe₃(001), and has no native oxide, interlayer, hydrogen or fixed charge. The insulator has just enough extra anions to take the electrons of the faces' cut bonds. The channel is an unstrained, ordered cell of eight atoms, and not a random alloy. The insulator was melted and quenched between the faces by the learned potential PET-MAD, with every mass set to 25 u, under restraints that keep the channel whole, its back bonds free of anions, the anions apart and the film unpolarised. Then r²SCAN relaxed it for up to about eight steps at one k-point, with the channel's inner planes held, and lined up the two sides by the potentials at their atoms. The insulator's edges are medians over 6 cells of the glass alone, which PET-MAD quenched and r²SCAN relaxed. They are from PBE0 with 1/ε∞ of exact exchange, in one snapshot of PET-MAD's zero-point and 300 K vibrations. The channel's edges are HSE06's at r²SCAN's lattice, with the valence edge raised as spin–orbit coupling raises r²SCAN's. The code is our DFT code, but for the channel's lattice and spin–orbit shift and the glass's ε∞, which are VASP's.", "check_against_measurements": {"summary": "This method failed its check, against internal photoemission from one group on 12 channels and photoemission from seven groups on silicon. Between channels, a change in the insulator's conduction edge over the channel's valence edge was 0.68 eV off (root mean square), where 0.5 was allowed and predicting no change gives 0.70. A change of insulator was 0.69 eV off for electrons, against 0.64, and 0.87 for holes, against 0.92. Without silica, both were about twice as far off as predicting no change. Against internal photoemission, the conduction edges of insulators other than silica lay 0.5 eV too low on silicon, on average, and 0.5 eV too high on germanium. Barriers for holes were 0.7 eV too high on average, and Al₂O₃'s and HfO₂'s on silicon 0.9 to 2.3 eV too high. Nine of the alloy channels weren't compared, SiGe among them. The channel's gap, which the barrier for electrons subtracts, is unchecked, as are the density, the permittivity and the bonds.", "properties": {}}, "known_limit": "Where our DFT code holds a lanthanide's 4f shell in the core, it uses pslibrary's PAW files with an added f projector. That projector was set by agreement with VASP, so a repeat in VASP isn't wholly independent.", "caveats": ["The potential feels no long-range field, and it sets where the ions near the interface end up, and so the interface's dipole. Melting eight pairs again in r²SCAN moved their mean barriers by up to 0.7 eV, and the standard errors leave that out.", "A stack has a gap if r²SCAN gives it over 0.3 eV at its one k-point. The others are averaged in, and the mean is unsound if they are the majority.", "The learned potential treated Dy as Y. DFT has Dy with its 4f shell in the core, so the edges leave out any 4f levels.", "By our own rule, a cell is partly crystallised if its cations' strongest Bragg peak is over half a perfect crystal's. Glassy ones have 0.15 to 0.4 of it, and some lie between.", "The hybrid's gaps of these glasses can miss those of real films by about 2 eV either way. Silica's is 9.9 eV against a measured 8.9 (Afanas'ev and Stesmans, 2000)."], "this_stack": {"electron_barrier_ev": 3.063, "hole_barrier_ev": 3.379, "r2scan_gap_at_one_k_point_ev": 1.209}, "mean_of_all_stacks": {"electron_barrier_ev": 3.109, "hole_barrier_ev": 3.332, "percent_with_a_gap": 90.0}, "partly_crystallised": false, "strongest_bragg_peak_of_the_cations": 0.188, "mean_atom_of_the_channel_faces": {"bonds_to_insulator_anions": 2.0, "bonds_to_insulator_cations": 0.0, "bonds_along_the_face": 0.0, "share_with_under_four_bonds": 0.0}, "largest_force_left_ev_angstrom": 0.035, "quench_ps": 13.8, "structure_from_learned_potential": {"lattice_angstrom": [[11.229, 0.0, 0.0], [0.0, 11.229, 0.0], [0.0, 0.0, 32.403]], "sites_fractional": [["Ge", 0.0305, 0.0085, 0.4336], ["Ge", 0.2397, 0.2299, 0.4309], ["Ge", 0.0153, 0.5343, 0.4318], ["Ge", 0.233, 0.7355, 0.4278], ["Ge", 0.52, 0.0366, 0.4338], ["Ge", 0.7287, 0.2505, 0.4302], ["Ge", 0.5301, 0.5202, 0.4338], ["Ge", 0.749, 0.7364, 0.434], ["Ge", 0.3757, 0.1241, 0.386], ["Ge", 0.3823, 0.6249, 0.3896], ["Ge", 0.8762, 0.1214, 0.3945], ["Ge", 0.8811, 0.6344, 0.3849], ["Si", 0.1302, 0.3833, 0.3932], ["Si", 0.1317, 0.8795, 0.3851], ["Si", 0.6234, 0.381, 0.3856], ["Si", 0.6241, 0.8774, 0.3944], ["Si", 0.2533, 0.9997, 0.3446], ["Si", 0.2535, 0.4997, 0.3482], ["Si", 0.7501, 0.9984, 0.3501], ["Si", 0.7519, 0.503, 0.3461], ["Ge", 0.0015, 0.2531, 0.3504], ["Ge", 0.0059, 0.7593, 0.344], ["Ge", 0.5002, 0.2541, 0.3451], ["Ge", 0.5032, 0.757, 0.3479], ["Ge", 0.1264, 0.1236, 0.3032], ["Ge", 0.3736, 0.3764, 0.3032], ["Ge", 0.1264, 0.6236, 0.3032], ["Ge", 0.3736, 0.8764, 0.3032], ["Ge", 0.6264, 0.1236, 0.3032], ["Ge", 0.8736, 0.3764, 0.3032], ["Ge", 0.6264, 0.6236, 0.3032], ["Ge", 0.8736, 0.8764, 0.3032], ["Ge", 0.0014, 0.9986, 0.2589], ["Ge", 0.2486, 0.2514, 0.2589], ["Ge", 0.0014, 0.4986, 0.2589], ["Ge", 0.2486, 0.7514, 0.2589], ["Ge", 0.5014, 0.9986, 0.2589], ["Ge", 0.7486, 0.2514, 0.2589], ["Ge", 0.5014, 0.4986, 0.2589], ["Ge", 0.7486, 0.7514, 0.2589], ["Ge", 0.3736, 0.1236, 0.2156], ["Ge", 0.3736, 0.6236, 0.2156], ["Ge", 0.8736, 0.1236, 0.2156], ["Ge", 0.8736, 0.6236, 0.2156], ["Si", 0.1264, 0.3764, 0.2156], ["Si", 0.1264, 0.8764, 0.2156], ["Si", 0.6264, 0.3764, 0.2156], ["Si", 0.6264, 0.8764, 0.2156], ["Si", 0.2486, 0.9986, 0.1733], ["Si", 0.2486, 0.4986, 0.1733], ["Si", 0.7486, 0.9986, 0.1733], ["Si", 0.7486, 0.4986, 0.1733], ["Ge", 0.0014, 0.2514, 0.1733], ["Ge", 0.0014, 0.7514, 0.1733], ["Ge", 0.5014, 0.2514, 0.1733], ["Ge", 0.5014, 0.7514, 0.1733], ["Ge", 0.1264, 0.1236, 0.13], ["Ge", 0.3736, 0.3764, 0.13], ["Ge", 0.1264, 0.6236, 0.13], ["Ge", 0.3736, 0.8764, 0.13], ["Ge", 0.6264, 0.1236, 0.13], ["Ge", 0.8736, 0.3764, 0.13], ["Ge", 0.6264, 0.6236, 0.13], ["Ge", 0.8736, 0.8764, 0.13], ["Ge", 0.0066, 0.9941, 0.0833], ["Ge", 0.2494, 0.2498, 0.083], ["Ge", 0.9978, 0.503, 0.0855], ["Ge", 0.2587, 0.7421, 0.0864], ["Ge", 0.5007, 0.0002, 0.0863], ["Ge", 0.7616, 0.2381, 0.0871], ["Ge", 0.5091, 0.4911, 0.0859], ["Ge", 0.7549, 0.7485, 0.0826], ["Ge", 0.375, 0.1138, 0.0391], ["Ge", 0.3816, 0.61, 0.0427], ["Ge", 0.8806, 0.1172, 0.0386], ["Ge", 0.8791, 0.6189, 0.0352], ["Si", 0.1237, 0.3846, 0.0434], ["Si", 0.1428, 0.869, 0.0433], ["Si", 0.6427, 0.3655, 0.0471], ["Si", 0.6311, 0.8847, 0.0439], ["Si", 0.289, 0.9514, 0.9983], ["Si", 0.2354, 0.5122, 0.0004], ["Si", 0.731, 0.0161, 0.9974], ["Si", 0.7748, 0.4546, 0.9999], ["Ge", 0.9967, 0.2665, 0.9986], ["Ge", 0.045, 0.7315, 0.9961], ["Ge", 0.5284, 0.2335, 0.0036], ["Ge", 0.5039, 0.7553, 0.0048], ["O", 0.1539, 0.0122, 0.878], ["O", 0.1314, 0.5055, 0.6797], ["O", 0.0734, 0.216, 0.9558], ["O", 0.7797, 0.9501, 0.9572], ["Si", 0.9126, 0.7335, 0.6811], ["Dy", 0.6025, 0.1725, 0.9091], ["Dy", 0.3906, 0.2183, 0.83], ["Dy", 0.9886, 0.698, 0.5984], ["O", 0.4277, 0.3605, 0.781], ["O", 0.5254, 0.3692, 0.552], ["O", 0.2922, 0.7804, 0.6323], ["Si", 0.4565, 0.9812, 0.8696], ["Si", 0.7586, 0.82, 0.5295], ["O", 0.5717, 0.4493, 0.646], ["O", 0.0823, 0.6573, 0.7971], ["O", 0.1564, 0.7315, 0.5675], ["Si", 0.4859, 0.3399, 0.6559], ["Dy", 0.6407, 0.9011, 0.6693], ["O", 0.5197, 0.269, 0.6981], ["O", 0.2226, 0.8348, 0.7676], ["O", 0.7982, 0.6578, 0.9255], ["O", 0.0186, 0.976, 0.7333], ["O", 0.2826, 0.0492, 0.7158], ["O", 0.3427, 0.8543, 0.5579], ["O", 0.3285, 0.5534, 0.8138], ["Si", 0.9496, 0.1001, 0.7315], ["O", 0.8755, 0.3654, 0.9817], ["O", 0.4137, 0.0982, 0.8983], ["O", 0.957, 0.685, 0.7258], ["O", 0.5915, 0.7123, 0.961], ["Dy", 0.0486, 0.5094, 0.7436], ["O", 0.38, 0.6266, 0.5747], ["O", 0.8268, 0.1024, 0.7597], ["O", 0.8838, 0.4134, 0.7178], ["O", 0.5157, 0.8139, 0.8012], ["O", 0.4374, 0.1452, 0.547], ["O", 0.3404, 0.3711, 0.6688], ["O", 0.1177, 0.1391, 0.4441], ["O", 0.7311, 0.3243, 0.7787], ["Si", 0.271, 0.4921, 0.6858], ["O", 0.8294, 0.0741, 0.61], ["O", 0.9266, 0.1327, 0.6829], ["Dy", 0.6809, 0.3987, 0.8429], ["O", 0.5274, 0.7548, 0.652], ["O", 0.2337, 0.9861, 0.9545], ["O", 0.6146, 0.9688, 0.6031], ["O", 0.8772, 0.7155, 0.8582], ["Si", 0.8132, 0.1542, 0.653], ["O", 0.5746, 0.5709, 0.8966], ["O", 0.0268, 0.793, 0.6563], ["O", 0.6012, 0.0112, 0.8657], ["O", 0.7555, 0.3516, 0.4715], ["O", 0.6254, 0.145, 0.4504], ["Si", 0.5272, 0.2414, 0.571], ["O", 0.8172, 0.4772, 0.8761], ["O", 0.2321, 0.7637, 0.848], ["O", 0.2674, 0.3279, 0.8788], ["Dy", 0.7568, 0.4643, 0.6639], ["O", 0.7945, 0.8002, 0.4806], ["O", 0.8025, 0.8225, 0.6833], ["O", 0.6021, 0.5635, 0.811], ["O", 0.0471, 0.8832, 0.8176], ["O", 0.0398, 0.7994, 0.9456], ["Si", 0.8888, 0.5936, 0.8861], ["O", 0.7389, 0.2179, 0.8648], ["O", 0.9157, 0.9888, 0.8693], ["O", 0.6227, 0.7686, 0.5357], ["Si", 0.796, 0.4356, 0.7564], ["Dy", 0.5386, 0.5544, 0.5443], ["Dy", 0.4503, 0.6791, 0.8499], ["O", 0.2678, 0.4693, 0.7381], ["Dy", 0.168, 0.8957, 0.7029], ["O", 0.3803, 0.8423, 0.983], ["O", 0.363, 0.822, 0.7057], ["O", 0.1232, 0.6366, 0.4502], ["Dy", 0.5102, 0.9247, 0.5464], ["O", 0.4749, 0.5209, 0.4822], ["O", 0.6817, 0.5028, 0.7321], ["Si", 0.354, 0.122, 0.5064], ["Si", 0.1543, 0.7823, 0.807], ["O", 0.7524, 0.8838, 0.8006], ["O", 0.2886, 0.812, 0.4694], ["O", 0.4807, 0.2422, 0.6188], ["O", 0.8755, 0.6205, 0.6494], ["O", 0.734, 0.5291, 0.5283], ["O", 0.0215, 0.9275, 0.4784], ["O", 0.0344, 0.2134, 0.7474], ["O", 0.2369, 0.0558, 0.5195], ["Si", 0.6038, 0.5921, 0.7623], ["Dy", 0.4122, 0.431, 0.9152], ["O", 0.5203, 0.319, 0.8702], ["O", 0.6942, 0.5812, 0.4493], ["Si", 0.3934, 0.7382, 0.667], ["Dy", 0.1704, 0.5024, 0.8557], ["Dy", 0.1742, 0.8792, 0.516], ["O", 0.8605, 0.5308, 0.7861], ["O", 0.9206, 0.5162, 0.4757], ["Dy", 0.8769, 0.8467, 0.9139], ["O", 0.656, 0.1728, 0.566], ["Dy", 0.3939, 0.9476, 0.7625], ["Dy", 0.784, 0.0709, 0.8281], ["O", 0.8632, 0.7751, 0.5592], ["O", 0.6367, 0.1203, 0.9809], ["Si", 0.6597, 0.6096, 0.9348], ["O", 0.4668, 0.5823, 0.7479], ["O", 0.3559, 0.5995, 0.6741], ["O", 0.6986, 0.0951, 0.6767], ["O", 0.4481, 0.02, 0.4836], ["Si", 0.377, 0.4908, 0.7725], ["O", 0.7395, 0.9681, 0.5378], ["O", 0.6817, 0.4922, 0.9634], ["O", 0.4252, 0.8505, 0.8888], ["O", 0.3323, 0.2364, 0.4763], ["Si", 0.6351, 0.8451, 0.7754], ["Dy", 0.3397, 0.2268, 0.7293], ["Si", 0.7792, 0.4899, 0.4846], ["O", 0.295, 0.4253, 0.9681], ["Dy", 0.8863, 0.7312, 0.7906], ["Si", 0.0458, 0.0049, 0.8466], ["O", 0.0816, 0.3781, 0.8035], ["Dy", 0.2441, 0.7916, 0.9144], ["O", 0.0254, 0.1339, 0.8225], ["O", 0.5008, 0.2904, 0.9543], ["O", 0.0277, 0.5704, 0.8939], ["Si", 0.7172, 0.0489, 0.5802], ["Si", 0.2969, 0.7374, 0.5837], ["O", 0.1648, 0.6289, 0.9809], ["O", 0.4746, 0.1355, 0.7677], ["Dy", 0.6424, 0.1662, 0.7369], ["O", 0.233, 0.2049, 0.7898], ["O", 0.6769, 0.717, 0.7544], ["O", 0.7941, 0.2921, 0.6431], ["O", 0.5976, 0.9395, 0.7391], ["O", 0.3836, 0.011, 0.8279], ["Dy", 0.2164, 0.1552, 0.9185], ["O", 0.3181, 0.6022, 0.8974], ["Si", 0.0935, 0.2364, 0.7926]]}, "structure_after_r2scan": {"lattice_angstrom": [[11.229, 0.0, 0.0], [0.0, 11.229, 0.0], [0.0, 0.0, 32.403]], "sites_fractional": [["Ge", 0.0267, 0.0109, 0.4323], ["Ge", 0.2348, 0.2298, 0.4299], ["Ge", 0.0116, 0.5351, 0.4321], ["Ge", 0.2304, 0.7354, 0.4298], ["Ge", 0.5175, 0.0368, 0.4332], ["Ge", 0.7262, 0.2484, 0.4297], ["Ge", 0.526, 0.5154, 0.4323], ["Ge", 0.7448, 0.7342, 0.4339], ["Ge", 0.3726, 0.1237, 0.3857], ["Ge", 0.3788, 0.6254, 0.3905], ["Ge", 0.8734, 0.1217, 0.3941], ["Ge", 0.8789, 0.6349, 0.3852], ["Si", 0.1273, 0.3845, 0.3937], ["Si", 0.1314, 0.8789, 0.3864], ["Si", 0.623, 0.3782, 0.3853], ["Si", 0.6211, 0.8761, 0.3947], ["Si", 0.2515, 0.9973, 0.3443], ["Si", 0.2516, 0.4993, 0.3481], ["Si", 0.7485, 0.998, 0.3497], ["Si", 0.7505, 0.5025, 0.3458], ["Ge", 0.0011, 0.253, 0.35], ["Ge", 0.0062, 0.7593, 0.3441], ["Ge", 0.4992, 0.2527, 0.3446], ["Ge", 0.5009, 0.7554, 0.3476], ["Ge", 0.1264, 0.1236, 0.3032], ["Ge", 0.3736, 0.3764, 0.3032], ["Ge", 0.1264, 0.6236, 0.3032], ["Ge", 0.3736, 0.8764, 0.3032], ["Ge", 0.6264, 0.1236, 0.3032], ["Ge", 0.8736, 0.3764, 0.3032], ["Ge", 0.6264, 0.6236, 0.3032], ["Ge", 0.8736, 0.8764, 0.3032], ["Ge", 0.0014, 0.9986, 0.2589], ["Ge", 0.2486, 0.2514, 0.2589], ["Ge", 0.0014, 0.4986, 0.2589], ["Ge", 0.2486, 0.7514, 0.2589], ["Ge", 0.5014, 0.9986, 0.2589], ["Ge", 0.7486, 0.2514, 0.2589], ["Ge", 0.5014, 0.4986, 0.2589], ["Ge", 0.7486, 0.7514, 0.2589], ["Ge", 0.3736, 0.1236, 0.2156], ["Ge", 0.3736, 0.6236, 0.2156], ["Ge", 0.8736, 0.1236, 0.2156], ["Ge", 0.8736, 0.6236, 0.2156], ["Si", 0.1264, 0.3764, 0.2156], ["Si", 0.1264, 0.8764, 0.2156], ["Si", 0.6264, 0.3764, 0.2156], ["Si", 0.6264, 0.8764, 0.2156], ["Si", 0.2486, 0.9986, 0.1733], ["Si", 0.2486, 0.4986, 0.1733], ["Si", 0.7486, 0.9986, 0.1733], ["Si", 0.7486, 0.4986, 0.1733], ["Ge", 0.0014, 0.2514, 0.1733], ["Ge", 0.0014, 0.7514, 0.1733], ["Ge", 0.5014, 0.2514, 0.1733], ["Ge", 0.5014, 0.7514, 0.1733], ["Ge", 0.1264, 0.1236, 0.13], ["Ge", 0.3736, 0.3764, 0.13], ["Ge", 0.1264, 0.6236, 0.13], ["Ge", 0.3736, 0.8764, 0.13], ["Ge", 0.6264, 0.1236, 0.13], ["Ge", 0.8736, 0.3764, 0.13], ["Ge", 0.6264, 0.6236, 0.13], ["Ge", 0.8736, 0.8764, 0.13], ["Ge", 0.0039, 0.9958, 0.0839], ["Ge", 0.2476, 0.2504, 0.0835], ["Ge", 0.9951, 0.504, 0.0859], ["Ge", 0.2569, 0.7432, 0.0868], ["Ge", 0.498, 0.002, 0.0864], ["Ge", 0.7593, 0.2391, 0.0873], ["Ge", 0.5064, 0.4929, 0.0865], ["Ge", 0.7528, 0.75, 0.0835], ["Ge", 0.3705, 0.116, 0.0384], ["Ge", 0.378, 0.6107, 0.0426], ["Ge", 0.8761, 0.1177, 0.0383], ["Ge", 0.8727, 0.6202, 0.0357], ["Si", 0.1194, 0.3834, 0.0441], ["Si", 0.1378, 0.8695, 0.0441], ["Si", 0.6372, 0.3654, 0.0478], ["Si", 0.6275, 0.8843, 0.0445], ["Si", 0.2805, 0.9527, 0.9989], ["Si", 0.2295, 0.5123, 0.0016], ["Si", 0.7242, 0.0159, 0.9982], ["Si", 0.7664, 0.4574, 0.0013], ["Ge", 0.9887, 0.2702, 0.9993], ["Ge", 0.0394, 0.7307, 0.9981], ["Ge", 0.5246, 0.2348, 0.0037], ["Ge", 0.4971, 0.7589, 0.0059], ["O", 0.1234, 0.9909, 0.8813], ["O", 0.1041, 0.4919, 0.6809], ["O", 0.0604, 0.2168, 0.9557], ["O", 0.7729, 0.9475, 0.9583], ["Si", 0.8902, 0.723, 0.6809], ["Dy", 0.5823, 0.1665, 0.9088], ["Dy", 0.3704, 0.2138, 0.8297], ["Dy", 0.9741, 0.6882, 0.5985], ["O", 0.4053, 0.354, 0.7811], ["O", 0.5162, 0.3666, 0.5542], ["O", 0.2726, 0.7718, 0.6328], ["Si", 0.4311, 0.9763, 0.8691], ["Si", 0.7454, 0.8143, 0.53], ["O", 0.5479, 0.444, 0.6483], ["O", 0.056, 0.6485, 0.7969], ["O", 0.1416, 0.726, 0.5675], ["Si", 0.4624, 0.3337, 0.6565], ["Dy", 0.6189, 0.8918, 0.6694], ["O", 0.4939, 0.2611, 0.6986], ["O", 0.1955, 0.8289, 0.7683], ["O", 0.7811, 0.6546, 0.9259], ["O", 0.9931, 0.9687, 0.7347], ["O", 0.2553, 0.0438, 0.7166], ["O", 0.3229, 0.8594, 0.5609], ["O", 0.3052, 0.5468, 0.8139], ["Si", 0.9237, 0.0926, 0.7332], ["O", 0.8674, 0.3696, 0.9827], ["O", 0.3921, 0.0931, 0.8986], ["O", 0.9319, 0.6729, 0.7259], ["O", 0.5781, 0.7153, 0.9608], ["Dy", 0.0219, 0.4985, 0.7444], ["O", 0.371, 0.6312, 0.5727], ["O", 0.8008, 0.0939, 0.7612], ["O", 0.858, 0.4047, 0.7185], ["O", 0.4885, 0.8073, 0.8013], ["O", 0.422, 0.1439, 0.5469], ["O", 0.3165, 0.364, 0.6692], ["O", 0.1089, 0.1446, 0.4428], ["O", 0.7029, 0.315, 0.7784], ["Si", 0.2442, 0.4825, 0.6866], ["O", 0.8081, 0.0641, 0.6121], ["O", 0.9002, 0.1274, 0.685], ["Dy", 0.6645, 0.391, 0.843], ["O", 0.5049, 0.7439, 0.6563], ["O", 0.2215, 0.9842, 0.9554], ["O", 0.5943, 0.9576, 0.6026], ["O", 0.8556, 0.7066, 0.8578], ["Si", 0.788, 0.1462, 0.6542], ["O", 0.5555, 0.5666, 0.8985], ["O", 0.005, 0.7838, 0.6568], ["O", 0.5751, 0.0072, 0.8635], ["O", 0.7511, 0.3501, 0.471], ["O", 0.6212, 0.1452, 0.4503], ["Si", 0.5115, 0.237, 0.5718], ["O", 0.7971, 0.4696, 0.8785], ["O", 0.2047, 0.7521, 0.8482], ["O", 0.2489, 0.3219, 0.8786], ["Dy", 0.7341, 0.4575, 0.6638], ["O", 0.7846, 0.7954, 0.4817], ["O", 0.7801, 0.8121, 0.6839], ["O", 0.5767, 0.5555, 0.8111], ["O", 0.0204, 0.8737, 0.8181], ["O", 0.0272, 0.7955, 0.9473], ["Si", 0.8687, 0.5874, 0.8867], ["O", 0.7186, 0.2105, 0.8649], ["O", 0.8881, 0.9809, 0.8689], ["O", 0.6091, 0.7633, 0.5354], ["Si", 0.7684, 0.4262, 0.7564], ["Dy", 0.5279, 0.5506, 0.5422], ["Dy", 0.429, 0.6712, 0.8502], ["O", 0.2421, 0.4588, 0.7389], ["Dy", 0.1429, 0.8896, 0.7035], ["O", 0.3748, 0.8469, 0.985], ["O", 0.3357, 0.8159, 0.7068], ["O", 0.1162, 0.6394, 0.4513], ["Dy", 0.4921, 0.9168, 0.5445], ["O", 0.4688, 0.5147, 0.4807], ["O", 0.6557, 0.4946, 0.7321], ["Si", 0.3462, 0.1202, 0.5047], ["Si", 0.1274, 0.7734, 0.8071], ["O", 0.7252, 0.8724, 0.8009], ["O", 0.2813, 0.8081, 0.4734], ["O", 0.4594, 0.2376, 0.619], ["O", 0.8555, 0.6113, 0.6487], ["O", 0.7242, 0.5266, 0.5273], ["O", 0.0115, 0.9311, 0.4772], ["O", 0.0076, 0.2058, 0.7498], ["O", 0.2292, 0.0512, 0.5158], ["Si", 0.5778, 0.5838, 0.7623], ["Dy", 0.3941, 0.4241, 0.9144], ["O", 0.5025, 0.312, 0.8699], ["O", 0.6883, 0.5788, 0.4482], ["Si", 0.3685, 0.7302, 0.6689], ["Dy", 0.1496, 0.4981, 0.8562], ["Dy", 0.1575, 0.8779, 0.5163], ["O", 0.8312, 0.5199, 0.7872], ["O", 0.9137, 0.518, 0.4754], ["Dy", 0.8649, 0.8394, 0.9153], ["O", 0.6382, 0.1647, 0.568], ["Dy", 0.3672, 0.9417, 0.7627], ["Dy", 0.755, 0.0589, 0.8283], ["O", 0.8481, 0.7697, 0.5608], ["O", 0.6302, 0.1196, 0.9811], ["Si", 0.6426, 0.6076, 0.9359], ["O", 0.4408, 0.575, 0.7479], ["O", 0.3256, 0.593, 0.676], ["O", 0.673, 0.0869, 0.6776], ["O", 0.4442, 0.0196, 0.4831], ["Si", 0.3522, 0.4833, 0.7726], ["O", 0.7262, 0.9617, 0.5388], ["O", 0.668, 0.4953, 0.9665], ["O", 0.4014, 0.8453, 0.8882], ["O", 0.3266, 0.236, 0.4755], ["Si", 0.6079, 0.8366, 0.7752], ["Dy", 0.3143, 0.2211, 0.7294], ["Si", 0.7727, 0.4889, 0.4837], ["O", 0.2865, 0.4244, 0.9691], ["Dy", 0.8587, 0.7207, 0.7904], ["Si", 0.02, 0.9941, 0.8474], ["O", 0.0572, 0.371, 0.8052], ["Dy", 0.2215, 0.7861, 0.9139], ["O", 0.0103, 0.1266, 0.8254], ["O", 0.4927, 0.2898, 0.9543], ["O", 0.0081, 0.5678, 0.8951], ["Si", 0.6981, 0.0395, 0.5811], ["Si", 0.2818, 0.736, 0.5837], ["O", 0.1583, 0.6288, 0.9821], ["O", 0.4484, 0.1285, 0.7678], ["Dy", 0.6164, 0.1595, 0.7372], ["O", 0.211, 0.2012, 0.79], ["O", 0.6496, 0.7087, 0.7541], ["O", 0.7678, 0.2837, 0.6441], ["O", 0.5716, 0.9324, 0.7393], ["O", 0.3538, 0.0068, 0.8285], ["Dy", 0.1934, 0.1446, 0.9169], ["O", 0.2984, 0.596, 0.8973], ["Si", 0.0712, 0.2298, 0.7941]]}, "definitions": "The barrier for holes is the channel's valence edge less the insulator's, and that for electrons is the insulator's conduction edge less the channel's. By our own rule, the glass's valence edge passes over one filled level for every 20 anions, which in oxides usually puts it 0.2 to 0.7 eV under the highest, and with nitrogen can put it further. Its conduction edge passes over up to as many empty levels that are spread over fewer than ten atoms.", "run_times": ["r²SCAN and HSE06 on the channel's crystal in our DFT code (8 atoms): 227 s on 16 vCPUs (AMD EPYC).", "melt, quench and vibrations of the glass with PET-MAD, 6 runs (110 atoms): 1,764 to 3,794 s each on 4 vCPUs (AMD EPYC).", "r²SCAN relaxation of the glass in our DFT code, 6 runs (110 atoms): 126 to 556 s each on 16 vCPUs (AMD EPYC, Intel Xeon).", "levels of the glass in our DFT code, once with HSE06 and twice with dielectric-dependent PBE0, 6 runs (110 atoms): 210 to 660 s each on 16 vCPUs (AMD EPYC, Intel Xeon).", "melt and quench of the insulator on the channel with PET-MAD, 10 runs (225 atoms): 1,137 to 1,587 s each on 16 vCPUs (AMD EPYC).", "r²SCAN relaxation of the stack in our DFT code, 10 runs (225 atoms): 158 to 414 s each on 16 vCPUs (AMD EPYC, Intel Xeon)."]}